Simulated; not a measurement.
{"formula": "CsLaW2O8", "space_group": "C2/c", "property": "orbital make-up of the electronic states", "method": {"name": "r²SCAN, with Löwdin's projections of the states", "program": "our DFT code", "known_error": "In our tests on 61 crystals, our DFT code and VASP agreed within 0.05 eV on a centre and 1 point on a share nine times in ten, but another choice of orbitals often changes a share by 10 to 60% of itself, and typically moves a centre by 0.1 eV, or by 0.3 for an early metal's d and 0.7 for a metal's p."}, "notes": ["Our DFT code projects the states on free atoms' orbitals, made orthogonal by Löwdin's method, and our own script averages over energy, so counts and shares are approximate.", "A shell's centre is the mean energy of the middle 80% of its filled states, over all its element's atoms, and its marks are the means around their 10% and 90% points. Its count includes its share of the bonds, so a formally empty shell has one too.", "What a shell has below the lowest energy that is counted, as in the 2s bands of N, O and F, is left out, so its count can be short.", "Energies are from the valence-band top, and states are counted down to −12 eV, or −17 for Cs 5p. A shell may have gaps between its marks, so its centre is a mean and needn't be a level. Weight in a distant band can pull a mark far out, and the centre too.", "The shares of the highest filled and the lowest empty state are means over any states that are degenerate with them. Those within 0.3 eV can differ, since a flatter band nearby can outweigh that state.", "The rest of the states lies in shells that aren't named, such as most elements' outer s, or in no orbital, as between the atoms. Most metals' empty p shells aren't projected on, so their neighbours' counts and shares take in part of that weight.", "The empty d shell of Cs isn't projected on, so the other atoms' shares take in part of that weight.", "The d shell of La is wide enough to take in part of the neighbours' states, so its weight in the filled states can be too high.", "The f shell of La is empty in the free atom, so its count is mixed in from other states, and its weight in the filled states depends much on the projection.", "r²SCAN puts the empty f levels of La too low, so their share of the lowest empty states can be too high.", "These states are calculated without spin–orbit coupling, which would split Cs 5p and W 5d.", "The remaining notes are on the crystal's structure and ground state.", "In a wide-gap oxide of Ti, V, Nb, Ta, Mo or W, the gap in r²SCAN is typically 0 to 15% below the measured edge of absorption, by our tests."], "structure": {"cell": {"a": 10.974, "b": 10.924, "c": 7.762, "beta": 130.3}, "sites": [["Cs", "4e", 0, 0.1952, 0.25], ["La", "4e", 0, 0.7738, 0.25], ["W", "8f", 0.1884, 0.4978, 0.7272], ["O", "8f", 0.0244, 0.3968, 0.9745], ["O", "8f", 0.1396, 0.0733, 0.7022], ["O", "8f", 0.1827, 0.4348, 0.4291], ["O", "8f", 0.2343, 0.1539, 0.143]], "relaxed_in": "r²SCAN", "starting_structure": "a calculated one from the Materials Project"}, "values": {"filled_shells": {"Cs 5p": {"electrons_per_atom": 5.9, "centre_eV": -5.57, "lower_mark_eV": -6.0, "upper_mark_eV": -3.3}, "La 5d": {"electrons_per_atom": 1.1, "centre_eV": -2.54, "lower_mark_eV": -4.8, "upper_mark_eV": -0.6}, "La 4f": {"electrons_per_atom": 0.2, "centre_eV": -1.57, "lower_mark_eV": -3.9, "upper_mark_eV": -0.3}, "W 5d": {"electrons_per_atom": 3.1, "centre_eV": -3.63, "lower_mark_eV": -5.0, "upper_mark_eV": -2.1}, "O 2p": {"electrons_per_atom": 4.8, "centre_eV": -1.93, "lower_mark_eV": -4.4, "upper_mark_eV": -0.3}}, "shares_within_0.3_eV_of_the_valence_band_top_percent": {"O 2p": 96, "La 5d": 1, "La 4f": 1, "W 5d": 1, "the rest": 2}, "shares_within_0.3_eV_of_the_conduction_band_bottom_percent": {"W 5d": 60, "O 2p": 26, "La 5d": 6, "La 4f": 4, "the rest": 4}, "shares_of_the_highest_filled_state_percent": {"O 2p": 96, "the rest": 4}, "shares_of_the_lowest_empty_state_percent": {"W 5d": 61, "O 2p": 25, "La 5d": 9, "La 4f": 2, "the rest": 3}}, "ground_state": {"method": "r²SCAN", "program": "our DFT code", "energy_above_hull_meV_per_atom": 0, "magnetic_order": "none"}, "notes_on_the_results": {"notes": ["The highest energy at which Cs 5p holds most of the states is −5.42 eV, and the next band begins 0.25 eV above that."]}, "run_times": {"this_property": ["Our DFT code, r²SCAN single point with density of states (24 atoms, 80 k-points, 810-point k-mesh for the density of states): 68 s on 16 vCPUs (Intel Xeon)."]}}